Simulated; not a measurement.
{"formula": "CuZnGe2O6", "space_group": "C2/c", "property": "band gap and magnetic moments under pressure", "method": {"name": "r²SCAN, from cells of slightly less and more volume with the shape and atoms relaxed, at 0 K", "program": "dft", "known_error": "In our tests of r²SCAN on nine mostly stiff crystals without moments, the gap's dE/d ln V was on average 1.0 eV from the measured one and its dE/dP 7 meV per GPa, though a soft crystal's error per GPa can be many times that, and those tests say nothing of a magnet's slopes."}, "notes": ["The remaining notes are on the crystal's structure and ground state.", "r²SCAN can choose the wrong magnetic order, or give one to a crystal that really has none."], "caution": "Some of these results are doubtful; see the notes after them.", "structure": {"cell": {"a": 9.796, "b": 9.076, "c": 5.167, "beta": 104.24}, "sites": [["Cu", "4e", 0, 0.267, 0.25], ["Zn", "4e", 0, 0.9072, 0.25], ["Ge", "8f", 0.199, 0.4073, 0.7714], ["O", "8f", 0.1173, 0.0897, 0.1347], ["O", "8f", 0.1156, 0.2543, 0.6049], ["O", "8f", 0.14, 0.434, 1.0692]], "relaxed_in": "r²SCAN", "starting_structure": "a calculated one from the Alexandria database"}, "values": {"gap_slope_with_pressure_meV_per_GPa": -14.4, "gap_slope_with_log_volume_eV": 1.32, "least_direct_gap_slope_with_log_volume_eV": null, "log_moment_slope_with_log_volume": -0.06, "hydrostatic_bulk_modulus_GPa": 91.2}, "ground_state": {"method": "r²SCAN", "program": "dft", "energy_above_hull_meV_per_atom": 54, "band_gap_eV": 1.16, "magnetic_order": "antiferromagnetic"}, "notes_on_the_results": {"notes": ["With 2% less and more volume (steps of 0.02 in ln V), and the shape and atoms relaxed, in the same magnetic order, the pressure changes by +2.18 and −1.46 GPa, which is a bulk modulus of 91.2 GPa. Each 1% of volume changes a by 0.44%, b by 0.38% and c by 0.40%, and the angles too.", "The r²SCAN gap changes by −31 meV when squeezed and by +22 meV when stretched, so dE/d ln V is 1.32 eV and dE/dP is −14.4 meV per GPa.", "The least direct gap changes by −25 meV when squeezed and by +13 meV when stretched. Those make no single slope. The squeezed side alone gives a dE/d ln V of 1.25 eV and the stretched side 0.65, and neither counts as a result.", "The integral of the spin density's size, which is 0.10 μB per atom, changes by +0.17% when squeezed and by −0.08% when stretched, so d ln m/d ln V is −0.06.", "In this method a strain lowers the structure's energy, so it is mechanically unstable, and these results are for it with its symmetry kept.", "The remaining notes are on the crystal's structure and ground state.", "Without a U, the gap in r²SCAN of a compound with moments on an open d shell can be several times too narrow."]}, "run_times": {"this_property": ["r²SCAN relaxation in a fixed cell, 9 runs (20 atoms, 180 k-points, spin-polarised): from 49 s to 2.4 min (both of those: 5 steps) on 16 vCPUs, summing to 13 min.", "r²SCAN single point with band energies, 3 runs (20 atoms, 180 k-points, bands at 60 k-points, spin-polarised): 27 to 34 s each on 16 vCPUs (AMD EPYC), summing to 90 s.", "Together these used 3.9 vCPU-hours."]}}